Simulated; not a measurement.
{"formula": "Sb2Se3", "space_group": "Pnma", "property": "relaxed structure and ground state", "method": {"name": "rev-vdW-DF2", "program": "VASP 6.6.1", "in_general": "The crystal is relaxed with density functional theory in VASP, a plane-wave PAW code, using rev-vdW-DF2, a nonlocal van der Waals functional, with spin. DFT starts from a learned potential's guess (PET-MAD or PET-OMat) where that lies near the starting structure, and from the starting structure too where the guess goes far. A few collinear magnetic orders are tried wherever a moment survives, and the relaxation keeps the starting symmetry unless such an order lowers it. All this is at 0 K, for perfectly ordered crystals, without zero-point energy, spin–orbit coupling or a Hubbard U. VASP gives the energies, forces and stresses, and our own optimiser moves the atoms and the cell, with the stress corrected for the finite cutoff."}, "structure": {"cell": {"a": 11.932, "b": 4.026, "c": 11.491}, "sites": [["Sb", "4c", 0.0237, 0.25, 0.17], ["Sb", "4c", 0.352, 0.25, 0.9598], ["Se", "4c", 0.0547, 0.25, 0.6323], ["Se", "4c", 0.2137, 0.25, 0.3029], ["Se", "4c", 0.3712, 0.25, 0.5529]], "relaxed_in": "rev-vdW-DF2", "starting_structure": "a measured one from the Crystallography Open Database", "before_relaxation": {"space_group": "Pnma", "cell": {"a": 11.68, "b": 3.98, "c": 11.58}, "sites": [["Sb", "4c", 0.0305, 0.25, 0.172], ["Sb", "4c", 0.3522, 0.25, 0.9603], ["Se", "4c", 0.0534, 0.25, 0.6268], ["Se", "4c", 0.2132, 0.25, 0.3065], ["Se", "4c", 0.3698, 0.25, 0.5566]]}}, "values": {"volume_Å3_per_atom": 27.6, "density_g_per_cm3": 5.78, "formation_energy_eV_per_atom": -0.253, "band_gap_eV": 0.79, "least_direct_gap_eV": 0.79, "magnetic_order": "none"}, "measured": ["Measured at an unlisted temperature: a = 11.680 Å, b = 3.980 Å and c = 11.580 Å (Zeitschrift für anorganische und allgemeine Chemie 263, 280, 1953; COD 1537807). The relaxed volume is 2.5% larger. In the measured cell, the relaxed fractional coordinates put every atom within 0.09 Å of its measured place."], "notes_on_the_results": {"notes": ["Relaxed Sb₂Se₃: space group Pnma, 20 atoms in the primitive cell, 27.60 Å³ per atom, 5.78 g/cm³", "Neighbours: Sb1 has 6 Se (3 at 2.73, 1 at 3.14 and 2 at 3.18 Å) [1 more Se at 3.71 Å]. Sb2 has 5 Se (1 at 2.64, 2 at 2.81 and 2 at 3.04 Å) [SbSe₅ square pyramid; 2 more Se at 3.51 Å]. Se1 has 5 Sb (1 at 2.64, 2 at 3.04 and 2 at 3.18 Å). Se2 has 3 Sb (1 at 2.73 and 2 at 2.81 Å). Se3 has 3 Sb (2 at 2.73 and 1 at 3.14 Å, the nearest two 95° apart).", "The strongest bonds, judged by their lengths, form chains, and the shortest contact between those is Sb–Se at 3.14 Å.", "Formation energy: −0.253 eV per atom, from rhombohedral Sb (space group R-3m) and trigonal Se (space group P3_121).", "Magnetism: no moments survive from a start with parallel spins.", "Band gap (rev-vdW-DF2): 0.79 eV, direct, at a point near k = (0, 0, 0.21). Here k is in the reciprocal axes of the conventional cell."]}, "run_times": {"this_calculation": ["VASP, rev-vdW-DF2 single point (20 atoms, 12 k-points, spin-polarised, light settings): 2.5 min on 32 vCPUs (AMD EPYC).", "The learned potential PET-OMat, finite-difference Hessian to precondition DFT's relaxation, 3 runs (20 atoms): 9 to 11 s each on 4 vCPUs (AMD EPYC), summing to 29 s.", "VASP, rev-vdW-DF2 relaxation, 3 runs (20 atoms): from 4.3 min (12 k-points, 3 steps) to 15 min (12 k-points, 9 steps) on 32 vCPUs (AMD EPYC), summing to 26 min.", "VASP, rev-vdW-DF2 single point with band energies (20 atoms, 40 k-points, bands at 96 k-points): 12 min on 32 vCPUs (Intel Xeon).", "Together these used 22 vCPU-hours."]}}